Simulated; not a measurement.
{"formula": "AuSbTe2", "space_group": "R-3m", "property": "electric field gradients and quadrupole couplings", "method": {"name": "r²SCAN+rVV10", "program": "dft", "known_error": "These runs use's own PAW data, which differ from the ground state's."}, "notes": ["The gradients are for atoms at rest. Vzz is the tensor's principal value of largest size. A coupling is the size of eQVzz/h, for the isotope's tabulated quadrupole moment Q (Stone, IAEA, INDC(NDS)-0833, 2021).", "Spin–orbit coupling is left out, which can move the gradients at and beside Au, Sb and Te. In our tests it moved some heavy elements' by next to nothing, and Bi's in Bi₂Se₃ by over half."], "caution": "Some of these results are doubtful; see the notes after them.", "values": {"sites": {"Au": {"Vzz_1e21_V_per_m2": 2.1, "asymmetry": 0.0, "Vzz_axis": "along c", "isotope": "197Au", "quadrupole_coupling_size_MHz": 27.8, "highest_NQR_line_MHz": 13.9}, "Sb": {"Vzz_1e21_V_per_m2": -1.78, "asymmetry": 0.0, "isotope": "121Sb", "quadrupole_coupling_size_MHz": 23.4, "highest_NQR_line_MHz": 7.02}, "Te": {"Vzz_1e21_V_per_m2": 1.85, "asymmetry": 0.0}}}, "structure": {"cell": {"a": 4.253, "c": 20.573}, "sites": [["Au", "3a", 0, 0, 0], ["Sb", "3b", 0, 0, 0.5], ["Te", "6c", 0, 0, 0.2569]], "relaxed_in": "r²SCAN+rVV10", "starting_structure": "a calculated one from the Alexandria database"}, "ground_state": {"method": "r²SCAN+rVV10", "program": "dft", "energy_above_hull_meV_per_atom": 64, "magnetic_order": "none"}, "notes_on_the_results": {"notes": ["By Löwdin's projections in the DFT code, Au's d orbitals hold 9.71 electrons, and dxy + dx²−y² − (dxz + dyz)/2 − dz² is −0.02, with z along the axis of Vzz. These counts move charge from anions to cations, so they compare only between sites with like neighbours, and to about 0.03 electron. A positive imbalance makes Vzz more positive, but uneven p orbitals, which aren't counted, often outweigh it.", "The gradient at Au is less sure than the known error says. Those of linear gold(I) were 11 to 38% too small, and those of square-planar gold(III) up to 1.9 mm/s off, most of all where the measured one is near zero.", "At Sb and Te, a coarser mesh of k-points may change the gradient by up to a quarter, or by 0.04 × 10²¹ V/m² where it is small."]}, "run_times": {"this_property": ["r²SCAN+rVV10 single point with electric field gradients (4 atoms, 10,584 k-points): 2.4 min on 4 vCPUs (Intel Xeon).", "r²SCAN+rVV10 single point with electric field gradients on a coarser k-mesh as a check (4 atoms, 4,000 k-points): 46 s on 4 vCPUs (Intel Xeon).", "r²SCAN+rVV10 single point (4 atoms, 2,048 k-points): 29 s on 4 vCPUs (AMD EPYC).", "Together these used 14 vCPU-minutes."]}}